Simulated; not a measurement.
{"formula": "Ca3Ce2ZrP6", "space_group": "C2/m", "property": "effective masses", "method": {"name": "r²SCAN without spin–orbit coupling or phonons, as the bare bands' conductivity masses, averaged over each edge's carriers at 300 K", "program": "The DFT code and BoltzTraP2 26.3.1", "known_error": "We have no test on f bands, whose masses depend strongly on the functional."}, "notes": ["A carrier's mass is the harmonic mean over directions.", "The distance to the next band is the least at one k-point, among the states within 0.1 eV of the edge.", "Coordinates of k are in the reciprocal axes of the conventional cell.", "The remaining notes are on the crystal's structure and ground state.", "r²SCAN leaves the 4f electron of trivalent Ce at the Fermi level, which can make an insulator a metal. A partly filled 4f shell has several states in r²SCAN, and a calculation can end in one that is up to 0.1 eV per atom above the lowest."], "caution": "Some of these results are doubtful; see the notes after them.", "structure": {"cell": {"a": 7.013, "b": 12.149, "c": 7.036, "beta": 109.46}, "sites": [["Ca", "2a", 0, 0, 0], ["Ca", "4g", 0, 0.332, 0], ["Ce", "4h", 0, 0.1664, 0.5], ["Zr", "2d", 0, 0.5, 0.5], ["P", "4i", 0.2554, 0, 0.7286], ["P", "8j", 0.2369, 0.3394, 0.7291]], "relaxed_in": "r²SCAN", "starting_structure": "a calculated one from the Alexandria database"}, "values": {"electron_mass_mₑ": 1.4, "electron_masses_by_direction_mₑ": {"at 19° from the normal to the ab plane": 1.1, "along b": 1.5, "at 19° from a": 1.9}, "electron_density_of_states_mass_mₑ": 2.3, "effective_density_of_conduction_states_at_300_K_per_cm3": 8.8e+19, "conduction_bottom_at": "zone-boundary point k = (0, 1, 0)", "distance_to_the_next_conduction_band_eV": 0.01, "hole_mass_mₑ": 0.94, "hole_masses_by_direction_mₑ": {"along b": 0.83, "along a": 0.84, "normal to the ab plane": 1.2}, "hole_density_of_states_mass_mₑ": 1.5, "effective_density_of_valence_states_at_300_K_per_cm3": 4.6e+19, "valence_top_at": "Γ", "distance_to_the_next_valence_band_eV": 0.0}, "ground_state": {"method": "r²SCAN", "program": "dft", "energy_above_hull_meV_per_atom": 9, "magnetic_order": "none"}, "notes_on_the_results": {"notes": ["Two bands meet at the valence top, to within 5 meV.", "The conduction band may be cerium's 4f, which r²SCAN misplaces.", "The remaining notes are on the crystal's structure and ground state.", "At its size, the gap in r²SCAN is typically 20 to 40% too narrow, by our tests, and can be under half the real one.", "Its Ce comes out tetravalent, with no moment, which is doubtful in a compound without N, O, F or Cl: in our tests Ce was trivalent in all 30 such compounds that had a gap and a measured structure, though most of their formulas ask for that. So the real crystal, if it exists, may have moments on Ce, and then a narrower gap or none, whatever the method's usual error."]}, "run_times": {"this_property": ["r²SCAN single point with band energies, 6 runs (12 atoms, 100 k-points): from 10 s (bands at 130 k-points) to 50 s (bands at 295 k-points) on 16 vCPUs, summing to 2.2 min.", "BoltzTraP2, band interpolation and Boltzmann transport (12 atoms, 16 bands, 711 irreducible k-points): 48 s on 4 vCPUs (AMD EPYC).", "Together these used 38 vCPU-minutes."]}}